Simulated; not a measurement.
{"formula": "Zr3GeO8", "space_group": "I-42m", "property": "band gap", "method": {"name": "HSE06, without phonons or spin–orbit coupling, but for the values that name the coupling", "program": "dft"}, "notes": ["HSE06's band edges were sought on its k-mesh, at points where the ground state's bands lie at or near their edges, and where its own levels pointed to a narrower gap. So a place that symmetry doesn't fix is usually taken from those bands, and is only rough.", "Coordinates of k are in the reciprocal axes of the conventional cell."], "structure": {"cell": {"a": 5.015, "c": 10.493}, "sites": [["Zr", "2a", 0, 0, 0], ["Zr", "4d", 0, 0.5, 0.25], ["Ge", "2b", 0, 0, 0.5], ["O", "8i", 0.1961, 0.1961, 0.1598], ["O", "8i", 0.2132, 0.2132, 0.4113]], "relaxed_in": "r²SCAN", "starting_structure": "a measured one from the Crystallography Open Database"}, "values": {"band_gap_eV": 5.72, "gap_type": "indirect", "valence_top_at": "zone-boundary point k = (0, 0, 1)", "conduction_bottom_at": "zone-boundary point k = (0.5, 0.5, 0)", "least_direct_gap_eV": 5.92, "least_direct_gap_at": "near k = (0.51, 0, 0)", "band_gap_with_spin_orbit_eV": 5.72}, "ground_state": {"method": "r²SCAN", "program": "dft", "energy_above_hull_meV_per_atom": 2, "band_gap_eV": 4.6, "magnetic_order": "none"}, "notes_on_the_results": {"notes": ["Spin–orbit coupling doesn't change the gap in r²SCAN on this structure, and so is taken not to change HSE06's."], "on_the_method": {"known_error": "In our tests on crystals other than halides to which it gave 4 to 6 eV, HSE06 missed 14 measured band gaps by 0.4 eV on average, nearly always too narrow, and 28 edges of absorption by as much, either way."}}, "run_times": {"this_property": ["HSE06 single point with band energies (12 atoms, 75 k-points, bands at 4 k-points): 88 s on 16 vCPUs (Intel Xeon).", "r²SCAN+SOC single point with band energies (12 atoms, 75 k-points, with a search for the band edges): 67 s on 16 vCPUs (AMD EPYC).", "Together these used 41 vCPU-minutes.", "Of these, the runs added for a study of the band edges with spin–orbit coupling used 18 vCPU-minutes."]}}